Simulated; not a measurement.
{"formula": "Ba2CaB6O12", "space_group": "R-3", "property": "electronic permittivity and Born charges", "method": {"name": "HSE06 perturbation theory, with the ions held, on the structure from r²SCAN", "program": "dft", "known_error": "In our tests of HSE06 on 19 crystals without moments, the electronic permittivity was typically 2% from the measured one, and at worst 35% too low."}, "notes": ["The indices and the reflectance, at normal incidence, hold well below the gap and above the vibrations, and the polarisability is by Clausius and Mossotti's relation. A single permittivity is a mean over directions, and the single index and the reflectance follow from the mean electronic permittivity. The principal indices are listed lowest first, and the birefringence is their spread.", "Tensors have x along a and y in the plane of a and b, and a Born tensor is that of the atom at its site's listed position, with a row for each direction of the field. An element's sites are numbered in the structure's order.", "The structure's stability wasn't tested in HSE06.", "The remaining notes are on the crystal's structure and ground state.", "The gap in r²SCAN is typically 20 to 30% too narrow, by our tests."], "values": {"electronic_permittivity": 2.66, "refractive_index": 1.63, "principal_refractive_indices": [1.55, 1.671, 1.671], "birefringence": 0.121, "reflectance_below_the_gap": 0.058, "electronic_polarisability_Å3_per_formula_unit": 22.3, "electronic_permittivity_tensor": [[2.79, 0, 0], [0, 2.79, 0], [0, 0, 2.4]], "born_charges_e": [{"site": "Ba", "mean": 2.66, "tensor": [[2.81, 0, 0], [0, 2.81, 0], [0, 0, 2.37]]}, {"site": "Ca", "mean": 2.47, "tensor": [[2.37, -0.17, 0], [0.17, 2.37, 0], [0, 0, 2.67]]}, {"site": "B", "mean": 2.08, "tensor": [[2.43, -0.27, 0.04], [-0.32, 2.97, -0.05], [0.02, -0.04, 0.84]]}, {"site": "O1", "mean": -1.78, "tensor": [[-2.38, 0.3, 0.08], [0.25, -1.65, 0.05], [0.03, 0.1, -1.33]]}, {"site": "O2", "mean": -1.59, "tensor": [[-2.45, -0.45, -0.01], [-0.42, -1.58, -0.02], [-0.03, -0.02, -0.75]]}]}, "structure": {"cell": {"a": 7.174, "c": 17.61}, "sites": [["Ba", "6c", 0, 0, 0.2084], ["Ca", "3a", 0, 0, 0], ["B", "18f", 0.0462, 0.218, 0.5839], ["O", "18f", 0.0009, 0.25, 0.9131], ["O", "18f", 0.0442, 0.2104, 0.4142]], "relaxed_in": "r²SCAN", "starting_structure": "a measured one from the Crystallography Open Database"}, "ground_state": {"method": "r²SCAN", "program": "dft", "energy_above_hull_meV_per_atom": 0, "magnetic_order": "none"}, "run_times": {"this_property": ["HSE06 single point (21 atoms, 2×2×2 k-mesh): 6 s on 16 vCPUs (AMD EPYC).", "HSE06 DFPT permittivity and Born charges with their ground state (21 atoms, 2×2×2 k-mesh): 2.0 min on 16 vCPUs (AMD EPYC).", "Together these used 34 vCPU-minutes."]}}